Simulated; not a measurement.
{"series": "Be on C's site in different crystals, at a charge of +4, as a scatterer of heat", "what_changes": "the host, in order of its own conductivity", "about": "These values are gathered from the members' own records, and the series may have further members that aren't given here. A pair of members is compared in the methods that have both. The methods disagree on it if two put it in opposite orders, each by more than any stated margin, and it's otherwise too close to tell if one is within that margin. Signs are counted likewise. A percentage is null where the mean size is within the margin. Agreement between methods doesn't show that they're right.", "quantities": [{"quantity": "the thermal resistivity that 1e20 defects per cm³ add at 300 K, in m K/kW", "methods_and_checks": ["Each value is from VASP's force constants in that method, our T-matrix for one defect, and phono3py's Boltzmann equation, with our own sum over the three lowest branches. HSE06 and PBEsol take part of their force constants from r²SCAN, so the three aren't independent. Scattering by free carriers is left out, and for dopants that give them the measured added resistivity is typically four times r²SCAN's. For other impurities r²SCAN's is typically off by a factor of 1.6, either way. Both missed our pass mark of 1.5. Defects nearly always lower the conductivity, so the tally of signs says little here."], "members": [{"member": "4H-SiC", "note": "It's at 2a (0, 0, 0.1874). In r²SCAN the guest has moved 1.9 Å off the site of the C that it replaces, so it isn't a plain substitution, and is more like an interstitial beside a vacancy.", "r²SCAN": 3.19, "HSE06": 3.14, "PBEsol": 3.49}, {"member": "3C-SiC", "note": "In r²SCAN the guest has moved 1.9 Å off the site of the C that it replaces, so it isn't a plain substitution, and is more like an interstitial beside a vacancy.", "r²SCAN": 2.78, "HSE06": 2.82, "PBEsol": 3.18}], "agreement": {"all methods": {"on_each_member's_sign": {"agree": 2, "disagree": 0}, "on_each_pair's_order": {"agree": 1, "disagree": 0}}, "HSE06 against r²SCAN": {"on_each_member's_sign": {"agree": 2, "disagree": 0}, "on_each_pair's_order": {"agree": 1, "disagree": 0}, "mean_difference": -0.005, "mean_absolute_difference_as_percent_of_the_mean_size": 1.5, "mean_absolute_difference_in_changes_between_members_as_percent_of_their_mean_size": 22.0}, "PBEsol against r²SCAN": {"on_each_member's_sign": {"agree": 2, "disagree": 0}, "on_each_pair's_order": {"agree": 1, "disagree": 0}, "mean_difference": 0.35, "mean_absolute_difference_as_percent_of_the_mean_size": 11.7, "mean_absolute_difference_in_changes_between_members_as_percent_of_their_mean_size": 24.4}}}, {"quantity": "the fall in the conductivity, as a mean over directions, at 300 K with 1e20 defects per cm³, in per cent", "methods_and_checks": ["Each value is from VASP's force constants in that method, our T-matrix for one defect, and phono3py's Boltzmann equation, with our own sum over the three lowest branches. HSE06 and PBEsol take part of their force constants from r²SCAN, so the three aren't independent. Scattering by free carriers is left out, and for dopants that give them the measured added resistivity is typically four times r²SCAN's. For other impurities r²SCAN's is typically off by a factor of 1.6, either way. Both missed our pass mark of 1.5. Defects nearly always lower the conductivity, so the tally of signs says little here."], "members": [{"member": "4H-SiC", "note": "It's at 2a (0, 0, 0.1874). In r²SCAN the guest has moved 1.9 Å off the site of the C that it replaces, so it isn't a plain substitution, and is more like an interstitial beside a vacancy.", "r²SCAN": 56.8, "HSE06": 58.8, "PBEsol": 59.1}, {"member": "3C-SiC", "note": "In r²SCAN the guest has moved 1.9 Å off the site of the C that it replaces, so it isn't a plain substitution, and is more like an interstitial beside a vacancy.", "r²SCAN": 57.0, "HSE06": 59.3, "PBEsol": 59.5}], "agreement": {"margin": 1.0, "all methods": {"on_each_member's_sign": {"agree": 2, "disagree": 0}, "on_each_pair's_order": {"agree": 0, "disagree": 0, "too_close_to_tell": 1}}, "HSE06 against r²SCAN": {"on_each_member's_sign": {"agree": 2, "disagree": 0}, "on_each_pair's_order": {"agree": 0, "disagree": 0, "too_close_to_tell": 1}, "mean_difference": 2.15, "mean_absolute_difference_as_percent_of_the_mean_size": 3.8, "mean_absolute_difference_in_changes_between_members_as_percent_of_their_mean_size": null}, "PBEsol against r²SCAN": {"on_each_member's_sign": {"agree": 2, "disagree": 0}, "on_each_pair's_order": {"agree": 0, "disagree": 0, "too_close_to_tell": 1}, "mean_difference": 2.4, "mean_absolute_difference_as_percent_of_the_mean_size": 4.2, "mean_absolute_difference_in_changes_between_members_as_percent_of_their_mean_size": null}}}, {"quantity": "the guest's mean stiffness against being moved alone, as a change in per cent from that of the atom that it replaces", "methods_and_checks": ["Each value is from VASP's force constants in that method, our T-matrix for one defect, and phono3py's Boltzmann equation, with our own sum over the three lowest branches. HSE06 and PBEsol take part of their force constants from r²SCAN, so the three aren't independent. Scattering by free carriers is left out, and for dopants that give them the measured added resistivity is typically four times r²SCAN's. For other impurities r²SCAN's is typically off by a factor of 1.6, either way. Both missed our pass mark of 1.5."], "members": [{"member": "4H-SiC", "note": "It's at 2a (0, 0, 0.1874). In r²SCAN the guest has moved 1.9 Å off the site of the C that it replaces, so it isn't a plain substitution, and is more like an interstitial beside a vacancy.", "r²SCAN": -55.0, "HSE06": -54.0, "PBEsol": -53.0}, {"member": "3C-SiC", "note": "In r²SCAN the guest has moved 1.9 Å off the site of the C that it replaces, so it isn't a plain substitution, and is more like an interstitial beside a vacancy.", "r²SCAN": -55.0, "HSE06": -54.0, "PBEsol": -53.0}], "agreement": {"margin": 2.0, "all methods": {"on_each_member's_sign": {"agree": 2, "disagree": 0}, "on_each_pair's_order": {"agree": 0, "disagree": 0, "too_close_to_tell": 1}}, "HSE06 against r²SCAN": {"on_each_member's_sign": {"agree": 2, "disagree": 0}, "on_each_pair's_order": {"agree": 0, "disagree": 0, "too_close_to_tell": 1}, "mean_difference": 1.0, "mean_absolute_difference_as_percent_of_the_mean_size": 1.8, "mean_absolute_difference_in_changes_between_members_as_percent_of_their_mean_size": null}, "PBEsol against r²SCAN": {"on_each_member's_sign": {"agree": 2, "disagree": 0}, "on_each_pair's_order": {"agree": 0, "disagree": 0, "too_close_to_tell": 1}, "mean_difference": 2.0, "mean_absolute_difference_as_percent_of_the_mean_size": 3.6, "mean_absolute_difference_in_changes_between_members_as_percent_of_their_mean_size": null}}}]}